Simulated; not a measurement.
{"formula": "LuRh3B2", "space_group": "P6/mmm", "property": "optical response and colour of a metal", "method": {"name": "r²SCAN", "program": "dft", "known_error": "In our tests on 21 metals, its reflectance near 633 nm missed the measured one by 4 percentage points in the median, but by 19 to 28 in copper, TiN and AuAl₂, and in an earlier test by 38 in VN."}, "notes": ["The spectrum is that of independent particles, without local fields or spin–orbit coupling. The free electrons' damping isn't calculated, but taken as 0.1 eV. The transitions between bands are smeared by 0.1 eV, and their lifetimes, which would smooth peaks and dips, are left out.", "A reflectance is a flat surface's at normal incidence, and the colour is that of its mirror reflection in daylight. They and ε are means over polarisations. The film is free-standing and has that mean ε, and the sunlight is AM1.5G. The sphere is far smaller than the wavelength, and a value for a range is a mean over photon energy.", "The lowest plasmon is taken as the first energy at which ε₁ rises through zero with an ε₂ under 2, or under 5 if that zero is sharp. The strongest peak of energy loss can lie far higher. Over 8 eV ε₁ often grazes zero, so the plasmon can be many eV wide, and another zero could have counted. Its energy hasn't been tested against measurement."], "values": {"unscreened_plasma_energy_of_free_electrons_eV": 4.9, "least_unscreened_plasma_energy_over_polarisations_eV": 2.84, "polarisation_of_plasmon_and_onset": "along c", "lowest_plasmon_eV": 12.97, "interband_onset_eV": null, "reflectance_percent": {"450 nm": 48, "550 nm": 54, "633 nm": 57, "650 nm": 58}, "permittivity_at_633_nm": {"ε1": -1.1, "ε2": 15}, "interband_ε2": {"0.5 eV": 61, "0.75 eV": 35, "1 eV": 29, "1.25 eV": 24, "1.5 eV": 22, "2 eV": 15, "3 eV": 13, "5 eV": 8.5}, "plasmonic_quality_−ε1/ε2_at_633_nm": 0.07, "colour_CIELAB": {"L*": 78, "a*": 0, "b*": 6, "C*": 6}, "sunlight_absorbed_by_an_opaque_piece_percent": 40, "daylight_through_a_10_nm_film_percent": 29, "width_of_hyperbolic_range_eV": 0.0, "absorption_of_a_small_sphere_in_water_um2_per_um3": {"400 to 700 nm": 18, "700 to 1350 nm": 4.0}, "mean_interband_ε2_from_800_to_2500_nm": 31}, "structure": {"cell": {"a": 5.36, "c": 3.101}, "sites": [["Lu", "1a", 0, 0, 0], ["Rh", "3g", 0.5, 0, 0.5], ["B", "2c", "1/3", "2/3", 0]], "relaxed_in": "r²SCAN", "starting_structure": "a calculated one from the Materials Project"}, "ground_state": {"method": "r²SCAN", "program": "dft", "energy_above_hull_meV_per_atom": 2, "magnetic_order": "none"}, "notes_on_the_results": {"notes": ["The free electrons' plasma energy is 4.90 eV (2.8 across c and 7.5 along c). The plasmon is given for light polarised along c, where the crystal conducts best. That polarisation's ε₁ first rises through zero at 2.85 eV, but with an ε₂ of 5.4 that is too damped to count as a plasmon. The lowest zero that is sharp, or has little loss, is the plasmon at 12.97 eV.", "Up to 8 eV, the mean ε₂ of the transitions between bands has local peaks of 8.6 at 5.0 eV and 8.1 at 7.0 eV. For light polarised along c, the ε₂ of the transitions between bands is already over 1 at 0.3 eV, the lowest energy that is looked at, so no onset is given. A clear window, in which it stays under 1 just above the plasmon, is looked for only where the plasmon lies under 5 eV.", "At 633 nm, by axis, ε is 4.6 + 19i across c and −12 + 8.8i along c. Depending on the polarisation, it reflects 49% across c and 74% along c, a contrast of 25 points.", "Between 0.5 and 5 eV, a small sphere of it in water absorbs with its most prominent peak at 4.34 eV, where its cross-section for each volume is 54 μm² per μm³ and ε is −1.4 + 6.3i for the polarisation that absorbs most. The sphere's plasmon needs ε₁ near −3.5 and a small ε₂.", "From 0.42 eV to 2.80 eV, ε₁ is negative for one polarisation and positive for another, and that is the widest of several such stretches. But to count as hyperbolic it has to be larger in size than ε₂ in both, and no such range is 0.05 eV wide. Within that stretch it comes nearest at 0.84 eV, where ε is 16 + 33i across c and −96 + 44i along c."]}, "run_times": {"this_property": ["r²SCAN single point with independent-particle optics (6 atoms, 896 k-points, 45 empty bands): 15 min on 4 vCPUs (AMD EPYC)."]}}